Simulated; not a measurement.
{"series": "Ions by the loss of OMe from MH(OMe)2, in the gas", "what_changes": "the central atom, M", "about": "These values are gathered from the members' own records, and the series may have further members that aren't given here. A pair of members is compared in the methods that have both. The methods disagree on it if two put it in opposite orders, each by more than any stated margin, and it's otherwise too close to tell if one is within that margin. Signs are counted likewise. A percentage is null where the mean size is within the margin. Agreement between methods doesn't show that they're right.", "quantities": [{"quantity": "the threshold at 0 K of dissociative attachment, with the electron on what is lost, in eV", "methods_and_checks": ["A threshold is the least energy that an electron has to bring for the parts at rest, with no barrier or resonance calculated, and a negative one means that the step gives out energy. Single points in PySCF, in a triple-zeta basis with diffuse functions (quadruple zeta for CCSD(T)), on ωB97X-D3(BJ) structures, with a shared spin–orbit shift and, unless the value is vertical, zero-point energy. A member may never have been made. Each ion has the lowest form that any start reached. Other isomers weren't searched for, and may lie lower. Thresholds of attachment aren't checked against measurements."], "members": [{"member": "e⁻ + ScH(OMe)2 → ScH(OMe) + OCH3⁻", "ωB97M-V": 3.54, "PBE0-D3(BJ)": 3.46, "r²SCAN-D4": 3.47, "B2GP-PLYP-D3(BJ)": 3.65, "CCSD(T)": 3.75}, {"member": "e⁻ + YH(OMe)2 → YH(OMe) + OCH3⁻", "ωB97M-V": 3.49, "PBE0-D3(BJ)": 3.32, "r²SCAN-D4": 3.3, "B2GP-PLYP-D3(BJ)": 3.46, "CCSD(T)": 3.5}, {"member": "e⁻ + LaH(OMe)2 → LaH(OMe) + OCH3⁻", "ωB97M-V": 3.36, "PBE0-D3(BJ)": 3.17, "r²SCAN-D4": 3.13, "B2GP-PLYP-D3(BJ)": 3.29, "CCSD(T)": 3.3}, {"member": "e⁻ + BH(OMe)2 → BH(OMe) + OCH3⁻", "ωB97M-V": 4.36, "PBE0-D3(BJ)": 4.2, "r²SCAN-D4": 4.09, "B2GP-PLYP-D3(BJ)": 4.28, "CCSD(T)": 4.31}, {"member": "e⁻ + AlH(OMe)2 → AlH(OMe) + OCH3⁻", "ωB97M-V": 3.48, "PBE0-D3(BJ)": 3.24, "r²SCAN-D4": 3.22, "B2GP-PLYP-D3(BJ)": 3.44, "CCSD(T)": 3.46}, {"member": "e⁻ + GaH(OMe)2 → GaH(OMe) + OCH3⁻", "ωB97M-V": 2.34, "PBE0-D3(BJ)": 2.25, "r²SCAN-D4": 2.21, "B2GP-PLYP-D3(BJ)": 2.42, "CCSD(T)": 2.46}, {"member": "e⁻ + InH(OMe)2 → InH(OMe) + OCH3⁻", "ωB97M-V": 1.63, "PBE0-D3(BJ)": 1.51, "r²SCAN-D4": 1.46, "B2GP-PLYP-D3(BJ)": 1.64, "CCSD(T)": 1.69}, {"member": "e⁻ + SiH(OMe)2 → SiH(OMe) + OCH3⁻", "ωB97M-V": 1.68, "PBE0-D3(BJ)": 1.92, "r²SCAN-D4": 2.02, "B2GP-PLYP-D3(BJ)": 1.89, "CCSD(T)": 1.79}, {"member": "e⁻ + GeH(OMe)2 → GeH(OMe) + OCH3⁻", "ωB97M-V": 0.57, "PBE0-D3(BJ)": 0.7, "r²SCAN-D4": 0.77, "B2GP-PLYP-D3(BJ)": 0.7, "CCSD(T)": 0.64}, {"member": "e⁻ + SnH(OMe)2 → SnH(OMe) + OCH3⁻", "ωB97M-V": 0.24, "PBE0-D3(BJ)": 0.3, "r²SCAN-D4": 0.39, "B2GP-PLYP-D3(BJ)": 0.25, "CCSD(T)": 0.25}], "agreement": {"margin": 0.05, "all methods": {"on_each_member's_sign": {"agree": 10, "disagree": 0}, "on_each_pair's_order": {"agree": 42, "disagree": 0, "too_close_to_tell": 3}}, "PBE0-D3(BJ) against ωB97M-V": {"on_each_member's_sign": {"agree": 10, "disagree": 0}, "on_each_pair's_order": {"agree": 42, "disagree": 0, "too_close_to_tell": 3}, "mean_difference": -0.062, "mean_absolute_difference_as_percent_of_the_mean_size": 6.0, "mean_absolute_difference_in_changes_between_members_as_percent_of_their_mean_size": 10.8}, "r²SCAN-D4 against ωB97M-V": {"on_each_member's_sign": {"agree": 10, "disagree": 0}, "on_each_pair's_order": {"agree": 42, "disagree": 0, "too_close_to_tell": 3}, "mean_difference": -0.063, "mean_absolute_difference_as_percent_of_the_mean_size": 8.1, "mean_absolute_difference_in_changes_between_members_as_percent_of_their_mean_size": 15.0}, "B2GP-PLYP-D3(BJ) against ωB97M-V": {"on_each_member's_sign": {"agree": 10, "disagree": 0}, "on_each_pair's_order": {"agree": 42, "disagree": 0, "too_close_to_tell": 3}, "mean_difference": 0.033, "mean_absolute_difference_as_percent_of_the_mean_size": 3.1, "mean_absolute_difference_in_changes_between_members_as_percent_of_their_mean_size": 6.9}, "CCSD(T) against ωB97M-V": {"on_each_member's_sign": {"agree": 10, "disagree": 0}, "on_each_pair's_order": {"agree": 42, "disagree": 0, "too_close_to_tell": 3}, "mean_difference": 0.046, "mean_absolute_difference_as_percent_of_the_mean_size": 2.9, "mean_absolute_difference_in_changes_between_members_as_percent_of_their_mean_size": 6.1}}}, {"quantity": "the threshold at 0 K of dissociative ionisation, in eV", "methods_and_checks": ["A threshold is the least energy that an electron has to bring for the parts at rest, with no barrier or resonance calculated, and a negative one means that the step gives out energy. Single points in PySCF, in a triple-zeta basis with diffuse functions (quadruple zeta for CCSD(T)), on ωB97X-D3(BJ) structures, with a shared spin–orbit shift and, unless the value is vertical, zero-point energy. A member may never have been made. Each ion has the lowest form that any start reached. Other isomers weren't searched for, and may lie lower. The check that follows covers only the members that are marked as within it. On 16 measured thresholds of dissociative ionisation (of halomethanes, three hydrides and three carbonyls), ωB97M-V is off by a mean of 0.25 eV (2.1%), which passes the limit of 3% that was set beforehand, as do its trends."], "members": [{"member": "e⁻ + ScH(OMe)2 → ScH(OMe)⁺ + OCH3 + 2 e⁻", "ωB97M-V": 11.06, "PBE0-D3(BJ)": 10.92, "r²SCAN-D4": 10.87, "B2GP-PLYP-D3(BJ)": 11.23, "CCSD(T)": 11.37}, {"member": "e⁻ + YH(OMe)2 → YH(OMe)⁺ + OCH3 + 2 e⁻", "ωB97M-V": 10.63, "PBE0-D3(BJ)": 10.43, "r²SCAN-D4": 10.4, "B2GP-PLYP-D3(BJ)": 10.69, "CCSD(T)": 10.79}, {"member": "e⁻ + LaH(OMe)2 → LaH(OMe)⁺ + OCH3 + 2 e⁻", "ωB97M-V": 9.9, "PBE0-D3(BJ)": 9.74, "r²SCAN-D4": 9.7, "B2GP-PLYP-D3(BJ)": 9.94, "CCSD(T)": 9.97}, {"member": "e⁻ + BH(OMe)2 → BH(OMe)⁺ + OCH3 + 2 e⁻", "ωB97M-V": 12.04, "PBE0-D3(BJ)": 12.05, "r²SCAN-D4": 12.01, "B2GP-PLYP-D3(BJ)": 12.05, "CCSD(T)": 12.18}, {"member": "e⁻ + AlH(OMe)2 → AlH(OMe)⁺ + OCH3 + 2 e⁻", "ωB97M-V": 11.65, "PBE0-D3(BJ)": 11.57, "r²SCAN-D4": 11.61, "B2GP-PLYP-D3(BJ)": 11.71, "CCSD(T)": 11.8}, {"member": "e⁻ + GaH(OMe)2 → GaH(OMe)⁺ + OCH3 + 2 e⁻", "ωB97M-V": 10.86, "PBE0-D3(BJ)": 10.75, "r²SCAN-D4": 10.82, "B2GP-PLYP-D3(BJ)": 10.93, "CCSD(T)": 11.07}, {"member": "e⁻ + InH(OMe)2 → InH(OMe)⁺ + OCH3 + 2 e⁻", "ωB97M-V": 10.06, "PBE0-D3(BJ)": 9.89, "r²SCAN-D4": 9.94, "B2GP-PLYP-D3(BJ)": 10.08, "CCSD(T)": 10.21}, {"member": "e⁻ + SiH(OMe)2 → SiH(OMe)⁺ + OCH3 + 2 e⁻", "ωB97M-V": 11.57, "PBE0-D3(BJ)": 11.59, "r²SCAN-D4": 11.59, "B2GP-PLYP-D3(BJ)": 11.67, "CCSD(T)": 11.8}, {"member": "e⁻ + GeH(OMe)2 → GeH(OMe)⁺ + OCH3 + 2 e⁻", "ωB97M-V": 10.8, "PBE0-D3(BJ)": 10.74, "r²SCAN-D4": 10.76, "B2GP-PLYP-D3(BJ)": 10.88, "CCSD(T)": 11.0}, {"member": "e⁻ + SnH(OMe)2 → SnH(OMe)⁺ + OCH3 + 2 e⁻", "ωB97M-V": 10.29, "PBE0-D3(BJ)": 10.15, "r²SCAN-D4": 10.16, "B2GP-PLYP-D3(BJ)": 10.29, "CCSD(T)": 10.44}], "agreement": {"margin": 0.05, "all methods": {"on_each_member's_sign": {"agree": 10, "disagree": 0}, "on_each_pair's_order": {"agree": 42, "disagree": 0, "too_close_to_tell": 3}}, "PBE0-D3(BJ) against ωB97M-V": {"on_each_member's_sign": {"agree": 10, "disagree": 0}, "on_each_pair's_order": {"agree": 43, "disagree": 0, "too_close_to_tell": 2}, "mean_difference": -0.103, "mean_absolute_difference_as_percent_of_the_mean_size": 1.0, "mean_absolute_difference_in_changes_between_members_as_percent_of_their_mean_size": 10.4}, "r²SCAN-D4 against ωB97M-V": {"on_each_member's_sign": {"agree": 10, "disagree": 0}, "on_each_pair's_order": {"agree": 43, "disagree": 0, "too_close_to_tell": 2}, "mean_difference": -0.1, "mean_absolute_difference_as_percent_of_the_mean_size": 1.0, "mean_absolute_difference_in_changes_between_members_as_percent_of_their_mean_size": 11.9}, "B2GP-PLYP-D3(BJ) against ωB97M-V": {"on_each_member's_sign": {"agree": 10, "disagree": 0}, "on_each_pair's_order": {"agree": 43, "disagree": 0, "too_close_to_tell": 2}, "mean_difference": 0.061, "mean_absolute_difference_as_percent_of_the_mean_size": 0.6, "mean_absolute_difference_in_changes_between_members_as_percent_of_their_mean_size": 6.7}, "CCSD(T) against ωB97M-V": {"on_each_member's_sign": {"agree": 10, "disagree": 0}, "on_each_pair's_order": {"agree": 44, "disagree": 0, "too_close_to_tell": 1}, "mean_difference": 0.177, "mean_absolute_difference_as_percent_of_the_mean_size": 1.6, "mean_absolute_difference_in_changes_between_members_as_percent_of_their_mean_size": 8.5}}}, {"quantity": "the threshold at 0 K of dissociative attachment, with the electron on what remains, in eV", "methods_and_checks": ["A threshold is the least energy that an electron has to bring for the parts at rest, with no barrier or resonance calculated, and a negative one means that the step gives out energy. Single points in PySCF, in a triple-zeta basis with diffuse functions (quadruple zeta for CCSD(T)), on ωB97X-D3(BJ) structures, with a shared spin–orbit shift and, unless the value is vertical, zero-point energy. A member may never have been made. Each ion has the lowest form that any start reached. Other isomers weren't searched for, and may lie lower. Thresholds of attachment aren't checked against measurements."], "members": [{"member": "e⁻ + ScH(OMe)2 → ScH(OMe)⁻ + OCH3", "note": "In the reference determinant of CCSD(T), ScH(OMe)⁻ is a mixture of spins (⟨S²⟩ is 0.55, against 0.00 for a pure singlet), which makes CCSD(T) less sure.", "ωB97M-V": 4.38, "PBE0-D3(BJ)": 4.2, "r²SCAN-D4": 4.18, "B2GP-PLYP-D3(BJ)": 4.53, "CCSD(T)": 4.5}, {"member": "e⁻ + YH(OMe)2 → YH(OMe)⁻ + OCH3", "ωB97M-V": 4.18, "PBE0-D3(BJ)": 3.98, "r²SCAN-D4": 3.95, "B2GP-PLYP-D3(BJ)": 4.2, "CCSD(T)": 4.05}, {"member": "e⁻ + LaH(OMe)2 → LaH(OMe)⁻ + OCH3", "ωB97M-V": 4.16, "PBE0-D3(BJ)": 3.96, "r²SCAN-D4": 4.03, "B2GP-PLYP-D3(BJ)": 4.13, "CCSD(T)": 3.98}, {"member": "e⁻ + BH(OMe)2 → BH(OMe)⁻ + OCH3", "PBE0-D3(BJ)": 5.59}, {"member": "e⁻ + AlH(OMe)2 → AlH(OMe)⁻ + OCH3", "ωB97M-V": 3.74, "PBE0-D3(BJ)": 3.55, "r²SCAN-D4": 3.63, "B2GP-PLYP-D3(BJ)": 3.93, "CCSD(T)": 3.82}, {"member": "e⁻ + GaH(OMe)2 → GaH(OMe)⁻ + OCH3", "ωB97M-V": 2.25, "PBE0-D3(BJ)": 2.18, "r²SCAN-D4": 2.19, "B2GP-PLYP-D3(BJ)": 2.5, "CCSD(T)": 2.47}, {"member": "e⁻ + InH(OMe)2 → InH(OMe)⁻ + OCH3", "ωB97M-V": 1.25, "PBE0-D3(BJ)": 1.13, "r²SCAN-D4": 1.12, "B2GP-PLYP-D3(BJ)": 1.34, "CCSD(T)": 1.35}, {"member": "e⁻ + SiH(OMe)2 → SiH(OMe)⁻ + OCH3", "ωB97M-V": 2.87, "PBE0-D3(BJ)": 2.78, "r²SCAN-D4": 2.81, "B2GP-PLYP-D3(BJ)": 3.08, "CCSD(T)": 2.98}, {"member": "e⁻ + GeH(OMe)2 → GeH(OMe)⁻ + OCH3", "ωB97M-V": 1.46, "PBE0-D3(BJ)": 1.38, "r²SCAN-D4": 1.38, "B2GP-PLYP-D3(BJ)": 1.63, "CCSD(T)": 1.58}, {"member": "e⁻ + SnH(OMe)2 → SnH(OMe)⁻ + OCH3", "ωB97M-V": 0.82, "PBE0-D3(BJ)": 0.72, "r²SCAN-D4": 0.75, "B2GP-PLYP-D3(BJ)": 0.91, "CCSD(T)": 0.9}]}]}